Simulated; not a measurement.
{"series": "added X (4.8 per nm², or 1/3 for each (1×1) cell of the unreconstructed face), on bare Al(111)", "what_changes": "the halogen X", "about": "These values are gathered from the members' own records, and the series may have further members that aren't given here. A pair of members is compared in the methods that have both. The methods disagree on it if two put it in opposite orders, each by more than any stated margin, and it's otherwise too close to tell if one is within that margin. Signs are counted likewise. A percentage is null where the mean size is within the margin. Agreement between methods doesn't show that they're right.", "quantities": [{"quantity": "the mean energy of 1/2 X₂(g) → X(surface), in eV", "methods_and_checks": ["r²SCAN+rVV10, on the lowest structures that a search on learned potentials and DFT's relaxations found. A mean or a change counts from the starting surface. RPBE and rev-vdW-DF2 are single points on the r²SCAN+rVV10 structures and lattice, and of those only rev-vdW-DF2 has dispersion. The cell keeps the untreated lattice, so a modified layer can be strained. Energies have no zero-point, thermal or spin–orbit terms, and none is a barrier. Against measurements, r²SCAN+rVV10 overbound atoms on metals by a mean 12% of their bonds (28% for halogens), where RPBE erred by 5%, and its shifts of levels were off by 38%. Both missed our marks."], "members": [{"member": "F", "note": "Back bonds broken in the cell: 9. Added atoms that lie beneath a neighbour: 3. Atoms other than H, N, O, S and halogens that lie over 1.2 Å from the starting places that they best match: 1 Al (up to 5.1 Å; 1 lifted by over 1.5 Å, and at most 2.9).", "r²SCAN+rVV10": -4.54, "RPBE": -4.06, "rev-vdW-DF2": -4.38}, {"member": "Cl", "note": "Back bonds broken in the cell: 9. Added atoms that lie beneath a neighbour: 3. Atoms other than H, N, O, S and halogens that lie over 1.2 Å from the starting places that they best match: 1 Al (up to 5.5 Å; 1 lifted by over 1.5 Å, and at most 3.6).", "r²SCAN+rVV10": -2.27, "RPBE": -1.89, "rev-vdW-DF2": -2.17}, {"member": "Br", "note": "Back bonds broken in the cell: 8. Added atoms that lie beneath a neighbour: 0. Atoms other than H, N, O, S and halogens that lie over 1.2 Å from the starting places that they best match: 1 Al (up to 3.7 Å; 1 lifted by over 1.5 Å, and at most 2.4).", "r²SCAN+rVV10": -1.89, "RPBE": -1.45, "rev-vdW-DF2": -1.79}, {"member": "I", "note": "The added atoms lie on the surface, and break none of its back bonds.", "r²SCAN+rVV10": -1.46, "RPBE": -0.97, "rev-vdW-DF2": -1.39}], "agreement": {"margin": 0.03, "all methods": {"on_each_member's_sign": {"agree": 4, "disagree": 0}, "on_each_pair's_order": {"agree": 6, "disagree": 0}}, "RPBE against r²SCAN+rVV10": {"on_each_member's_sign": {"agree": 4, "disagree": 0}, "on_each_pair's_order": {"agree": 6, "disagree": 0}, "mean_difference": 0.448, "mean_absolute_difference_as_percent_of_the_mean_size": 17.6, "mean_absolute_difference_in_changes_between_members_as_percent_of_their_mean_size": 3.8}, "rev-vdW-DF2 against r²SCAN+rVV10": {"on_each_member's_sign": {"agree": 4, "disagree": 0}, "on_each_pair's_order": {"agree": 6, "disagree": 0}, "mean_difference": 0.108, "mean_absolute_difference_as_percent_of_the_mean_size": 4.2, "mean_absolute_difference_in_changes_between_members_as_percent_of_their_mean_size": 2.8}}}, {"quantity": "the change of the work function, in eV", "methods_and_checks": [{"for": ["F", "Cl", "Br"], "about": "r²SCAN+rVV10, on the lowest structures that a search on learned potentials and DFT's relaxations found. A mean or a change counts from the starting surface. RPBE and rev-vdW-DF2 are single points on the r²SCAN+rVV10 structures and lattice, and of those only rev-vdW-DF2 has dispersion. The cell keeps the untreated lattice, so a modified layer can be strained. Energies have no zero-point, thermal or spin–orbit terms, and none is a barrier. Against measurements, r²SCAN+rVV10 overbound atoms on metals by a mean 12% of their bonds (28% for halogens), where RPBE erred by 5%, and its shifts of levels were off by 38%. Both missed our marks. A rebuilt layer's shift of levels depends on the structure that its search ended in, which all the methods share. In 76 such layers a second search moved it by a mean 22% (0.24 eV) in r²SCAN+rVV10, and by up to 2 eV, with a change of sign. It moved 78 plain overlayers' shifts by a mean 4%, and seven of those by 0.05 to 0.5 eV."}, {"for": ["I"], "about": "r²SCAN+rVV10, on the lowest structures that a search on learned potentials and DFT's relaxations found. A mean or a change counts from the starting surface. RPBE and rev-vdW-DF2 are single points on the r²SCAN+rVV10 structures and lattice, and of those only rev-vdW-DF2 has dispersion. The cell keeps the untreated lattice, so a modified layer can be strained. Energies have no zero-point, thermal or spin–orbit terms, and none is a barrier. Against measurements, r²SCAN+rVV10 overbound atoms on metals by a mean 12% of their bonds (28% for halogens), where RPBE erred by 5%, and its shifts of levels were off by 38%. Both missed our marks."}], "members": [{"member": "F", "r²SCAN+rVV10": 0.42, "RPBE": 0.45, "rev-vdW-DF2": 0.48}, {"member": "Cl", "r²SCAN+rVV10": 1.0, "RPBE": 1.03, "rev-vdW-DF2": 1.03}, {"member": "Br", "r²SCAN+rVV10": 0.9, "RPBE": 0.89, "rev-vdW-DF2": 0.91}, {"member": "I", "r²SCAN+rVV10": 0.8, "RPBE": 0.77, "rev-vdW-DF2": 0.82}], "agreement": {"margin": 0.03, "all methods": {"on_each_member's_sign": {"agree": 4, "disagree": 0}, "on_each_pair's_order": {"agree": 6, "disagree": 0}}, "RPBE against r²SCAN+rVV10": {"on_each_member's_sign": {"agree": 4, "disagree": 0}, "on_each_pair's_order": {"agree": 6, "disagree": 0}, "mean_difference": 0.005, "mean_absolute_difference_as_percent_of_the_mean_size": 3.2, "mean_absolute_difference_in_changes_between_members_as_percent_of_their_mean_size": 12.0}, "rev-vdW-DF2 against r²SCAN+rVV10": {"on_each_member's_sign": {"agree": 4, "disagree": 0}, "on_each_pair's_order": {"agree": 6, "disagree": 0}, "mean_difference": 0.03, "mean_absolute_difference_as_percent_of_the_mean_size": 3.8, "mean_absolute_difference_in_changes_between_members_as_percent_of_their_mean_size": 8.7}}}, {"quantity": "the energy to take off AlX(g), in eV", "methods_and_checks": ["r²SCAN+rVV10. Each value is one local removal from the lowest structure that a search found, with ligands from within 5 Å. What stays behind was only relaxed, so a value is an upper bound, and can jump by several eV between members with the atom that was within reach and how well its hole heals. All the methods share those structures, so their agreement doesn't make such a jump a trend in etching. None has been checked against a measurement. RPBE and rev-vdW-DF2 are single points on the r²SCAN+rVV10 structures and lattice, and of those only rev-vdW-DF2 has dispersion. The cell keeps the untreated lattice, so a modified layer can be strained. Energies have no zero-point, thermal or spin–orbit terms, and none is a barrier."], "members": [{"member": "F", "note": "Bonds cut: 8 Al–Al and 2 Al–F. It had none of its 1 ligand, and took 1 from other atoms. With the rest in its lowest known form it would be 2.88 eV in r²SCAN+rVV10.", "r²SCAN+rVV10": 2.98, "RPBE": 2.18, "rev-vdW-DF2": 2.43}, {"member": "Cl", "note": "Bonds cut: 3 Al–Cl. It had 1 of its 1 ligand already. With the rest in its lowest known form it would be 2.13 eV in r²SCAN+rVV10.", "r²SCAN+rVV10": 2.65, "RPBE": 1.99, "rev-vdW-DF2": 2.21}, {"member": "Br", "note": "Bonds cut: 1 Al–Al and 2 Al–Br. It had 1 of its 1 ligand already. With the rest in its lowest known form it would be 2.15 eV in r²SCAN+rVV10.", "r²SCAN+rVV10": 2.27, "RPBE": 1.53, "rev-vdW-DF2": 1.89}, {"member": "I", "note": "Bonds cut: 9 Al–Al and 2 Al–I. It had 1 of its 1 ligand already. With the rest in its lowest known form it would be 2.49 eV in r²SCAN+rVV10.", "r²SCAN+rVV10": 2.66, "RPBE": 1.56, "rev-vdW-DF2": 2.15}], "agreement": {"margin": 0.03, "all methods": {"on_each_member's_sign": {"agree": 4, "disagree": 0}, "on_each_pair's_order": {"agree": 4, "disagree": 0, "too_close_to_tell": 2}}, "RPBE against r²SCAN+rVV10": {"on_each_member's_sign": {"agree": 4, "disagree": 0}, "on_each_pair's_order": {"agree": 4, "disagree": 0, "too_close_to_tell": 2}, "mean_difference": -0.825, "mean_absolute_difference_as_percent_of_the_mean_size": 31.2, "mean_absolute_difference_in_changes_between_members_as_percent_of_their_mean_size": 64.5}, "rev-vdW-DF2 against r²SCAN+rVV10": {"on_each_member's_sign": {"agree": 4, "disagree": 0}, "on_each_pair's_order": {"agree": 5, "disagree": 0, "too_close_to_tell": 1}, "mean_difference": -0.47, "mean_absolute_difference_as_percent_of_the_mean_size": 17.8, "mean_absolute_difference_in_changes_between_members_as_percent_of_their_mean_size": 27.1}}}, {"quantity": "the energy to take off AlX₃(g), in eV", "methods_and_checks": ["r²SCAN+rVV10. Each value is one local removal from the lowest structure that a search found, with ligands from within 5 Å. What stays behind was only relaxed, so a value is an upper bound, and can jump by several eV between members with the atom that was within reach and how well its hole heals. All the methods share those structures, so their agreement doesn't make such a jump a trend in etching. None has been checked against a measurement. RPBE and rev-vdW-DF2 are single points on the r²SCAN+rVV10 structures and lattice, and of those only rev-vdW-DF2 has dispersion. The cell keeps the untreated lattice, so a modified layer can be strained. Energies have no zero-point, thermal or spin–orbit terms, and none is a barrier."], "members": [{"member": "F", "note": "Bonds cut: 3 Al–F. It had 3 of its 3 ligands already.", "r²SCAN+rVV10": 1.89, "RPBE": 1.14, "rev-vdW-DF2": 1.72}, {"member": "Cl", "note": "Bonds cut: 1 Al–Cl. It had 3 of its 3 ligands already.", "r²SCAN+rVV10": 1.23, "RPBE": 0.53, "rev-vdW-DF2": 1.26}, {"member": "Br", "note": "Bonds cut: 1 Al–Al and 1 Al–Br. It had 3 of its 3 ligands already.", "r²SCAN+rVV10": 1.34, "RPBE": 0.34, "rev-vdW-DF2": 1.33}, {"member": "I", "note": "Bonds cut: 6 Al–Al and 6 Al–I. It had 1 of its 3 ligands, and took 2 from other atoms. With the rest in its lowest known form it would be 1.78 eV in r²SCAN+rVV10.", "r²SCAN+rVV10": 2.03, "RPBE": 0.56, "rev-vdW-DF2": 1.88}], "agreement": {"margin": 0.03, "all methods": {"on_each_member's_sign": {"agree": 4, "disagree": 0}, "on_each_pair's_order": {"agree": 3, "disagree": 2, "too_close_to_tell": 1}}, "RPBE against r²SCAN+rVV10": {"on_each_member's_sign": {"agree": 4, "disagree": 0}, "on_each_pair's_order": {"agree": 3, "disagree": 2, "too_close_to_tell": 1}, "mean_difference": -0.98, "mean_absolute_difference_as_percent_of_the_mean_size": 60.4, "mean_absolute_difference_in_changes_between_members_as_percent_of_their_mean_size": 86.8}, "rev-vdW-DF2 against r²SCAN+rVV10": {"on_each_member's_sign": {"agree": 4, "disagree": 0}, "on_each_pair's_order": {"agree": 6, "disagree": 0}, "mean_difference": -0.075, "mean_absolute_difference_as_percent_of_the_mean_size": 5.5, "mean_absolute_difference_in_changes_between_members_as_percent_of_their_mean_size": 25.1}}}]}